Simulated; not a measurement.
{"formula": "ScFeNiP2", "space_group": "I-4m2", "property": "Bader charges", "method": {"name": "r²SCAN, with Bader's analysis of the density", "program": "our DFT code", "known_error": "In our tests on over 100 crystals, our DFT code's and VASP's mean charges of an element differed by 0.01 e in the median, and by about 0.3 e at most, in perchlorates, where our DFT code's match a calculation with all the electrons."}, "notes": ["A Bader charge is not an oxidation state: in a salt it's usually smaller, and in an alloy it also counts how the atoms share the space.", "Our own script averages the atoms' charges, and gives any maximum of the density on a bond between two like atoms of a non-metal or metalloid to those atoms.", "Electrons between the atoms, as in an electride, count as an atom's unless the density has a maximum there.", "The remaining notes are on the crystal's structure and ground state.", "r²SCAN puts the magnetic metals Cr, Fe and Co too low in energy beside many of their compounds, so one that has been made can seem unstable, most of all where that element is among its competing phases.", "r²SCAN can give a metal moments that are too large, or that the real one lacks, and can choose the wrong order."], "caution": "The crystal's structure or ground state is in some doubt; see the notes after the results.", "values": {"mean_charges_e": {"Sc": 1.61, "Fe": 0.16, "Ni": -0.09, "P": -0.84}, "mean_basin_volumes_Å3": {"Sc": 10.6, "Fe": 11.1, "Ni": 11.2, "P": 16.0}}, "structure": {"cell": {"a": 3.753, "c": 9.211}, "sites": [["Sc", "2a", 0, 0, 0], ["Fe", "2c", 0, 0.5, 0.25], ["Ni", "2d", 0, 0.5, 0.75], ["P", "4e", 0, 0, 0.378]], "relaxed_in": "r²SCAN", "starting_structure": "a calculated one from the Open Quantum Materials Database"}, "ground_state": {"method": "r²SCAN", "program": "our DFT code", "energy_above_hull_meV_per_atom": 40, "magnetic_order": "ferromagnetic", "kind_of_order_is_decided_in_this_method": false}, "notes_on_the_results": {"notes": ["The remaining notes are on the crystal's structure and ground state.", "The magnetic order is undecided, since the lowest states are too close to rank with confidence."]}, "run_times": {"this_property": ["Our DFT code, r²SCAN single point with Bader charges (5 atoms, 1,568 k-points, spin-polarised): 69 s on 4 vCPUs (AMD EPYC)."]}}